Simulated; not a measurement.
{"formula": "Tl4Tb3ErS8", "space_group": "R-3m", "property": "refractive index and optical absorption", "method": {"name": "r²SCAN+rVV10 by independent particles, moved to HSE06's gap, without excitons, local fields, phonons or spin–orbit coupling", "program": "our DFT code", "known_error": "We have no test with 4f electrons held in the core, and in our tests on 54 other crystals with direct gaps over 1.2 eV, it missed the refractive index measured below the gap by 3% on average."}, "notes": ["If p, d or f levels of Tl form a band edge, spin–orbit coupling mixes them, which can brighten a weak or forbidden transition, though not one that parity forbids, and can shrink the spread between polarisations. The 4f electrons of Tb and Er are held in the core, so every transition from or to them is missing, and the real crystal can absorb light below these onsets.", "Spin–orbit coupling, which is left out, narrows the band gap by an estimated 0.14 eV, and may move the onsets by as much.", "The onsets share the error of HSE06's gap. In our tests on six semiconductors with 4f electrons in the core, HSE06's gap was narrower than the measured one, mostly an edge of absorption, by 0.35 eV on average and by up to 0.6.", "Coordinates of k are in the reciprocal axes of the conventional cell.", "The remaining notes are on the crystal's structure and ground state.", "Tb and Er are calculated as trivalent, with their 4f electrons held in the core, so those moments and levels are left out. Their PAW files are pslibrary's, regenerated with an added f projector that was set by agreement with VASP.", "The gap in r²SCAN+rVV10 is typically 20 to 30% too narrow, by our tests.", "With spin–orbit coupling a gap in r²SCAN+rVV10 is usually too narrow, so it needn't be nearer the real one than the gap without.", "The ground state's values with spin–orbit coupling are our DFT code's without it, plus the changes that VASP finds in r²SCAN, since our DFT code can't add it with our PAW files that hold 4f electrons in the core."], "caution": "The crystal's structure or ground state is in some doubt; see the notes after the results.", "structure": {"cell": {"a": 7.981, "c": 22.373}, "sites": [["Tl", "3a", 0, 0, 0], ["Tl", "9e", 0.5, 0, 0], ["Tb", "9d", 0.5, 0, 0.5], ["Er", "3b", 0, 0, 0.5], ["S", "6c", 0, 0, 0.2338], ["S", "18h", 0.165, 0.835, 0.5666]], "relaxed_in": "r²SCAN+rVV10", "starting_structure": "a calculated one from the Alexandria database"}, "values": {"refractive_index_at_long_wavelengths": 2.59, "electronic_permittivity": 6.69, "refractive_index_at_589_nm": 2.76, "refractive_index_at_589_nm_by_polarisation": {"across c": 2.73, "along c": 2.83}, "birefringence_at_long_wavelengths": 0.076, "birefringence_at_589_nm": 0.094, "abbe_number": null, "onset_of_direct_absorption_at_1_per_μm_eV": 3.23, "onset_above_band_gap_eV": 1.19, "onset_of_direct_absorption_at_10_per_μm_eV": 3.72, "direct_absorption_at_589_nm_per_μm": 0, "efficiency_of_an_ideal_solar_cell_0.5_μm_thick_by_direct_absorption_percent": 1.6}, "ground_state": {"method": "r²SCAN+rVV10", "program": "our DFT code", "energy_above_hull_meV_per_atom": 1, "magnetic_order_without_4f_moments": "none"}, "notes_on_the_results": {"notes": ["Every transition is moved up by 0.43 eV, which makes the least direct gap 2.30 eV, as in HSE06. The band gap in HSE06 is 2.04 eV, and without phonons nothing is absorbed between the two. The calculated cell is nearly 4 copies of a smaller one, whose bands it folds together, so the least direct gap here may be an indirect gap of that smaller cell.", "The transition across r²SCAN+rVV10's least direct gap, at the zone-boundary point k = (0, 0, 1.5) in this cell's folded zone, is forbidden or nearly so: its Kane energy 2|p|²/m is under 0.01 eV. The first transition at that point whose mean Kane energy is 1 eV or more lies 0.90 eV higher.", "Direct absorption that is under 1 per μm, but can still matter in a thick piece, begins at the least direct gap of 2.30 eV.", "Some polarisation reaches 1 per μm at 3.20 eV, and at 3.31 eV all of them do, a spread of 0.11 eV. By axis, it is first reached at 3.31 eV across c and 3.20 eV along c.", "Up to 9 eV, the mean ε₂, smoothed by 0.1 eV, has a peak of 15 at 4.6 eV.", "The mean index rises by 0.1507 from 656 to 486 nm, for an Abbe number of 11.7, which doesn't count, since the crystal absorbs at or near those wavelengths.", "Sunlight (AM1.5G) offers 13.8 mA/cm² above the band gap of 2.04 eV, of which a film 500 nm thick on a mirror, with no reflection at its front, absorbs 1.1 by direct transitions. With only the radiative loss of a perfect absorber with that gap, a film's efficiency would be 1.6%.", "The remaining notes are on the crystal's structure and ground state.", "The ground state's band edges weren't searched for again with spin–orbit coupling, so its gap with that may be too wide."]}, "run_times": {"this_property": ["Our DFT code, HSE06 single point with band energies (16 atoms, 25 k-points, bands at 1 k-point): 84 s on 16 vCPUs (Intel Xeon).", "Our DFT code, r²SCAN+rVV10 single point with independent-particle optics (16 atoms, 50 k-points, 167 bands, k·p interpolation between the k-points): 2.7 min on 4 vCPUs (Intel Xeon).", "Our DFT code, r²SCAN+rVV10 single point with independent-particle optics (16 atoms, 50 k-points, 1 k-point for the optics, 49 empty bands): 60 s on 4 vCPUs (Intel Xeon).", "Together these used 37 vCPU-minutes."]}}